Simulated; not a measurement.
{"property": "adsorption energy beyond DFT", "adsorbate": "AcOH", "adsorbate_name": "acetic acid", "adsorbate_formula": "C2H4O2", "surface": "bare anatase TiO₂(101)", "series": ["Adsorption of the carboxylic acids, RCOOH, on bare anatase TiO₂(101), changing the group R", "Adsorption of AcOH on bare oxides, changing the oxide", "Adsorption of AcOH on bare TiO₂ and SrTiO₃, changing the form and face"], "definition": "The energy of the slab with one adsorbate, less those of the relaxed clean slab and the free adsorbate, so that a negative one means binding. It has no zero-point, thermal or spin–orbit term.", "slab": "The slab was cut from the bulk crystal, with 4 corrugated layers, of which the lowest is held. Its back is bare and relaxed. Its cell has 96 O and 48 Ti, and one adsorbate on one side, which is 0.86 per nm².", "structures": "A value beyond DFT is from single points on r²SCAN+rVV10's lattice and structures, and not at its own minimum. The structure with the adsorbate is the lowest found in which it stays whole, from poses that learned potentials proposed. 1 of its O is bonded to 1 Ti of the surface. It donates 1 hydrogen bond.", "methods": {"RPA": "Exact exchange and the RPA's correlation on PBEsol's orbitals, with PAW, cutoffs of 570 eV for the orbitals and 200 eV for the response, and the DFT code's own corrections for that cutoff and for the mesh. It takes the whole slab, without spin, in a cell 28 Å high, with the Γ point, and the free adsorbate in a box. rSE adds renormalised single excitations.", "the functionals": "Plane-wave PAW DFT, with a dipole correction and Gaussian smearing of 0.01 eV, extrapolated to none. r²SCAN+rVV10 relaxed the slabs at a cutoff of 570 eV with the Γ point. rev-vdW-DF2, RPBE-D3, HSE06-D3 and ωB97M-V are self-consistent single points on those structures, at 510 eV (570 for ωB97M-V). D3 is the dftd3 library's, with zero damping for RPBE and Becke–Johnson damping for HSE06. The free adsorbate is in a box, at Γ. The DFT code's cutoffs are the middle of a smooth edge, and its single points have its search for lower electronic states. The slab's runs have no spin, and that with the adsorbate was tested for a magnetic state."}, "known_errors": {"beyond DFT": "Against 13 measured energies of small molecules on bare TiO₂, RPA+rSE erred by 0.23 eV (29%) on average, nearly all by binding too strongly, which missed our marks; RPA erred by 0.06 eV (8%) on average, which met our marks; r²SCAN+rVV10 erred by 0.14 eV (18%) in the same cases. rSE can overshoot in bonds to a metal with an empty d shell. In 76 adsorptions on covalent faces, mostly weak ones (with a median of 0.4 eV), correcting a cluster to CCSD(T) moved RPA+rSE by 0.03 eV (6%) on average, and the RPA alone lay 0.09 eV (17%) from the result. In tests of convergence alone, a finer mesh or a higher response cutoff moved the RPA by 0.01 eV (1%) on average.", "the functionals": "Against 25 measured energies of small molecules on bare MgO, TiO₂ and ZnO, r²SCAN+rVV10 passed our check. It missed them by 0.12 eV on average (20% of their mean), always binding too strongly, and changes between like cases by 0.08 eV (23%). The other methods' errors in the energies were 9% in rev-vdW-DF2, 17% in RPBE-D3, 24% in HSE06-D3 and 19% in ωB97M-V. In 76 adsorptions of molecules on silicon and, less often, its oxide and nitride, mostly weak ones, the mean differences from our values corrected to CCSD(T) were 8% (0.05 eV) for r²SCAN+rVV10, 10% for rev-vdW-DF2, 12% for ωB97M-V, 15% for RPBE-D3 and 17% for HSE06-D3. In 70 random cases, two searches that were at least as thorough as this one differed by over 0.05 eV in five (by up to 1.2 eV, or about 50%), and in a sixth only one of them found a minimum with the molecule whole. So a lower structure is missed in a few per cent or more. In 25 cases, 1.3 to 2 times the area moved the energy by 0.02 eV on average (1%), and 0.19 at most. In 27 cases on nine crystalline faces, a slab half as thick again moved it by 0.01 eV on average (1%) and 0.08 at most, but on rutile TiO₂(110) the thickness moved it by up to 0.3 eV (12%)."}, "adsorption_energy_eV": {"RPA+rSE": -1.49, "RPA": -1.08, "r²SCAN+rVV10": -1.37, "rev-vdW-DF2": -1.18, "RPBE-D3": -0.98, "HSE06-D3": -1.33, "ωB97M-V": -1.32}, "agreement": "All the methods agree on the sign.", "parts_of_RPA+rSE_eV": {"without_correlation": -0.48, "RPA_correlation": -0.6, "single_excitations": -0.41}, "structure": {"about": "In Å, from the slab's nearest atom, with z along the outward normal.", "cell_ang": [[11.325, 0.0, 0.0], [0.0, 10.247, 0.0], [0.0, 0.0, 34.0]], "adsorbate": ["C -3.26 1.73 2.97", "C -2.14 1.62 2.00", "O -1.87 2.54 1.21", "O -1.48 0.50 2.04", "H -4.13 1.28 2.49", "H -3.47 2.77 3.19", "H -3.05 1.17 3.88", "H -0.85 0.40 1.25"], "nearest_atoms_of_the_slab": ["O 0.00 0.00 0.00", "Ti -1.85 3.48 -0.65", "O -3.77 2.99 -0.69", "O 0.07 2.99 -0.70", "O -1.83 5.14 0.08", "O -3.72 0.00 -0.01", "O -1.85 1.55 -1.46", "Ti 0.03 1.19 -1.48", "Ti 0.04 -1.63 -0.89", "O -1.84 -2.12 -0.64", "Ti -3.73 1.17 -1.46", "O 0.06 -0.69 -2.38"]}, "run_times": ["the RPA on PBEsol's orbitals, in the DFT code, 2 runs (144 to 152 atoms): 79 to 90 s each on one H200.", "the RPA on PBEsol's orbitals, for the free adsorbate, in the DFT code (8 atoms): 24 s on one H100."]}